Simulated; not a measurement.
{"formula": "Zn0.933Ru0.067Se", "space_group": "F-43m", "property": "random alloy", "of": {"alloy": "Zn1-xRuxSe", "x": 0.067}, "method": {"name": "r²SCAN on a special quasirandom cell of 60 atoms, at 0 K and without the entropy of mixing; the gap is HSE06's without spin–orbit coupling, from that cell's highest filled level to its lowest empty one", "program": "The DFT code (the second only in the runs whose times name it), and icet 4.0 for the arrangement", "known_error": "In our one test on a magnet of a 4d or 5d metal HSE06's gap was about 2 eV wider than the measured one, and in 44 magnetic insulators of 3d metals it missed by 0.7 eV on average."}, "notes": ["The gap is that of one small arrangement, whose outermost levels may lie on a few atoms, so it can differ in a larger cell.", "In our tests two codes' mixing energies differed by up to 1.3 meV per atom, which here would be 0.04 eV in the interaction parameter.", "Without a U, r²SCAN's gap in a compound with moments on an open d shell can be several times too narrow, or missing.", "HSE06 can hold up the moments of an open d shell, and open a false gap in a compound that is really a metal, or make a real gap far too wide.", "Spin–orbit coupling is left out, though it is strong on Ru, and can change or remove the moments, and with them the order and any gap.", "The cell holds only 2 Ru atoms, so it is a rough stand-in for a random alloy.", "The distances are means over each shared site's 4 nearest atoms.", "The formation energy is relative to hcp Zn, hcp Ru and trigonal Se.", "Our list of phases has no other structure of this formula, so none was compared."], "values": {"band_gap_eV": 0.73, "mixing_energy_meV_per_atom": 43.0, "interaction_parameter_eV_per_shared_site": 1.382, "formation_energy_eV_per_atom": -0.745, "net_spin_moment_μB_per_atom": 0.07, "mean_sizes_of_spin_moments_in_atomic_spheres_μB": {"Ru": 1.22}, "density_g_per_cm3": 5.36, "volume_Å3_per_atom": 22.73, "volume_above_vegards_law_percent": 0.7, "mean_nearest_neighbour_distances_Å": {"Zn–Se": 2.45, "Ru–Se": 2.46}}, "structure": {"cell": {"a": 5.666}, "sites": [[{"Zn": 0.933, "Ru": 0.067}, "4a", 0, 0, 0], ["Se", "4c", 0.25, 0.25, 0.25]], "relaxed_in": "r²SCAN", "starting_structure": "one between the relaxed ZnSe and RuSe, both begun in the structure of ZnSe, which is a measured one from the Crystallography Open Database"}, "ground_state": {"method": "r²SCAN", "program": "dft", "energy_above_hull_meV_per_atom": 75}, "notes_on_the_results": {"notes": ["Among measured and predicted phases the hull is of ZnSe (F-43m), RuSe2 (Pa-3) and Ru, and lies 32 meV per atom below the end members in this structure, from which the mixing energy is taken.", "Neither end member was found to have moments. The cell was first relaxed without spin, and then again from 3 μB on each Ru, all parallel. That ended 6.7 meV per atom lower, and gives the values. No other start was tried, so a lower state may exist. A run without spin in both builds of the DFT code puts its energy on the end members' scale, which shifts it by 0.07 meV per atom.", "The structure is the supercell's average, in ZnSe's symmetry, and the atoms lie up to 0.13 Å from its sites. A learned potential took the relaxation's first steps, and DFT finished it."]}, "run_times": {"this_property": ["r²SCAN single point, 11 runs: from 1 s (2 atoms, 9×9×9 k-mesh) to 40 s (4 atoms, 864 k-points, spin-polarised, light settings) on 4 vCPUs, summing to 1.9 min.", "r²SCAN single point (60 atoms, 80 k-points): 21 min on 16 vCPUs (Intel Xeon).", "r²SCAN relaxation, 8 runs (2 atoms): from 3 s (6×6×6 k-mesh, 3 steps) to 2.0 min (8×8×8 k-mesh, spin-polarised, 7 steps) on 4 vCPUs, summing to 4.3 min.", "r²SCAN relaxation (60 atoms, 36 k-points, 6 steps): 37 min on 16 vCPUs (Intel Xeon).", "r²SCAN single point with band energies, 3 runs (2 atoms): from 1 s (6×6×6 k-mesh, bands at 2 k-points) to 8 s (10×10×10 k-mesh, bands at 177 k-points) on 4 vCPUs (Intel Xeon), summing to 11 s.", "The learned potential PET-MAD, first guess at the structure, which DFT may not use (2 atoms): 16 s on 4 vCPUs (AMD EPYC).", "The learned potential PET-MAD, relaxations of the shaken end members, with the choice of their supercell (60 atoms): 54 s on 4 vCPUs (AMD EPYC).", "icet and the learned potential PET-MAD, search for a special quasirandom structure, and its relaxation to start DFT from (60 atoms): 36 s on 4 vCPUs (AMD EPYC).", "r²SCAN relaxation, unconverged (60 atoms, 36 k-points, 6 steps): 74 min on 16 vCPUs (Intel Xeon).", "r²SCAN single point, 2 runs (60 atoms, spin-polarised): 3.4 min (36 k-points) and 15 min (80 k-points) on 16 vCPUs (Intel Xeon).", "r²SCAN single point (60 atoms, 36 k-points): 7.0 min on 4 vCPUs (Intel Xeon).", "r²SCAN relaxation (60 atoms, 36 k-points, spin-polarised, 5 steps): 14 min on 16 vCPUs (Intel Xeon).", "r²SCAN single point with band energies, 3 runs (60 atoms, 80 k-points, spin-polarised): from 21 min (bands at 82 k-points) to 34 min (bands at 45 k-points) on 16 vCPUs (Intel Xeon), summing to 84 min.", "HSE06 single point with band energies (60 atoms, 8 k-points, bands at 2 k-points, spin-polarised): 17 min on 32 vCPUs (Intel Xeon).", "PBEsol+U single point, 2 runs (60 atoms, 4 k-points, spin-polarised): 88 s to 1.8 min each on 16 vCPUs (Intel Xeon).", "PBEsol+U search for the lowest filling of the orbitals (60 atoms, 4 k-points, spin-polarised, light settings): 8.2 min on 16 vCPUs (Intel Xeon).", "HSE06 single point with band energies (60 atoms, 8 k-points, bands at 2 k-points, spin-polarised): 4.5 h on 32 vCPUs (Intel Xeon).", "Together these used 222 vCPU-hours.", "Its runs, timed or not, include those on its pure end members."]}}